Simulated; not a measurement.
{"series": "Ions by the loss of O from MnOₙ, in the gas", "what_changes": "the number of O ligands, n", "about": "These values are gathered from the members' own records, and the series may have further members that aren't given here. A pair of members is compared in the methods that have both. The methods disagree on it if two put it in opposite orders, each by more than any stated margin, and it's otherwise too close to tell if one is within that margin. Signs are counted likewise. A percentage is null where the mean size is within the margin. Agreement between methods doesn't show that they're right.", "quantities": [{"quantity": "the threshold at 0 K of dissociative attachment, with the electron on what is lost, in eV", "methods_and_checks": ["A threshold is the least energy that an electron has to bring for the parts at rest, with no barrier or resonance calculated, and a negative one means that the step gives out energy. Single points in PySCF, in a triple-zeta basis with diffuse functions (quadruple zeta for CCSD(T)), on ωB97X-D3(BJ) structures, with a shared spin–orbit shift and, unless the value is vertical, zero-point energy. A member may never have been made. Each ion has the lowest form that any start reached. Other isomers weren't searched for, and may lie lower. Thresholds of attachment aren't checked against measurements."], "members": [{"member": "e⁻ + MnO → Mn + O⁻", "ωB97M-V": 2.03, "PBE0-D3(BJ)": 2.6, "r²SCAN-D4": 3.33, "B2GP-PLYP-D3(BJ)": 1.84, "CCSD(T)": 2.31}, {"member": "e⁻ + MnO2 → MnO + O⁻", "note": "ωB97M-V is 0.65 eV from CCSD(T) for this value, so the main value is unsure. CCSD(T) is unsure, since its triples move it by 1.09 eV for this value. Its own record has more doubts.", "ωB97M-V": 2.4, "PBE0-D3(BJ)": 2.48, "r²SCAN-D4": 3.19, "B2GP-PLYP-D3(BJ)": 2.93, "CCSD(T)": 3.05}, {"member": "e⁻ + MnO3 → MnO2 + O⁻", "note": "ωB97M-V is 0.72 eV from CCSD(T) for this value, so the main value is unsure. CCSD(T) is unsure, since its triples move it by 1.05 eV for this value. Its own record has more doubts.", "ωB97M-V": 2.01, "PBE0-D3(BJ)": 2.13, "r²SCAN-D4": 2.99, "B2GP-PLYP-D3(BJ)": 5.01, "CCSD(T)": 2.73}], "agreement": {"margin": 0.05, "all methods": {"on_each_member's_sign": {"agree": 3, "disagree": 0}, "on_each_pair's_order": {"agree": 0, "disagree": 3}}, "PBE0-D3(BJ) against ωB97M-V": {"on_each_member's_sign": {"agree": 3, "disagree": 0}, "on_each_pair's_order": {"agree": 1, "disagree": 1, "too_close_to_tell": 1}, "mean_difference": 0.257, "mean_absolute_difference_as_percent_of_the_mean_size": 12.0, "mean_absolute_difference_in_changes_between_members_as_percent_of_their_mean_size": 125.6}, "r²SCAN-D4 against ωB97M-V": {"on_each_member's_sign": {"agree": 3, "disagree": 0}, "on_each_pair's_order": {"agree": 1, "disagree": 1, "too_close_to_tell": 1}, "mean_difference": 1.02, "mean_absolute_difference_as_percent_of_the_mean_size": 47.7, "mean_absolute_difference_in_changes_between_members_as_percent_of_their_mean_size": 130.8}, "B2GP-PLYP-D3(BJ) against ωB97M-V": {"on_each_member's_sign": {"agree": 3, "disagree": 0}, "on_each_pair's_order": {"agree": 1, "disagree": 1, "too_close_to_tell": 1}, "mean_difference": 1.11, "mean_absolute_difference_as_percent_of_the_mean_size": 57.8, "mean_absolute_difference_in_changes_between_members_as_percent_of_their_mean_size": 817.9}, "CCSD(T) against ωB97M-V": {"on_each_member's_sign": {"agree": 3, "disagree": 0}, "on_each_pair's_order": {"agree": 2, "disagree": 0, "too_close_to_tell": 1}, "mean_difference": 0.55, "mean_absolute_difference_as_percent_of_the_mean_size": 25.6, "mean_absolute_difference_in_changes_between_members_as_percent_of_their_mean_size": 112.8}}}, {"quantity": "the threshold at 0 K of dissociative ionisation, in eV", "methods_and_checks": ["A threshold is the least energy that an electron has to bring for the parts at rest, with no barrier or resonance calculated, and a negative one means that the step gives out energy. Single points in PySCF, in a triple-zeta basis with diffuse functions (quadruple zeta for CCSD(T)), on ωB97X-D3(BJ) structures, with a shared spin–orbit shift and, unless the value is vertical, zero-point energy. A member may never have been made. Each ion has the lowest form that any start reached. Other isomers weren't searched for, and may lie lower. The check that follows covers only the members that are marked as within it. On 16 measured thresholds of dissociative ionisation (of halomethanes, three hydrides and three carbonyls), ωB97M-V is off by a mean of 0.25 eV (2.1%), which passes the limit of 3% that was set beforehand, as do its trends."], "members": [{"member": "e⁻ + MnO → Mn⁺ + O + 2 e⁻", "note": "CCSD(T) is unsure, since its triples move it by 0.73 eV for this value.", "ωB97M-V": 11.06, "PBE0-D3(BJ)": 11.09, "r²SCAN-D4": 11.78, "B2GP-PLYP-D3(BJ)": 10.58, "CCSD(T)": 11.1}, {"member": "e⁻ + MnO2 → MnO⁺ + O + 2 e⁻", "note": "ωB97M-V is 0.75 eV from CCSD(T) for this value, so the main value is unsure. CCSD(T) is unsure, since its triples move it by 1.63 eV for this value. Its own record has more doubts.", "ωB97M-V": 12.35, "PBE0-D3(BJ)": 12.48, "r²SCAN-D4": 13.64, "B2GP-PLYP-D3(BJ)": 12.63, "CCSD(T)": 13.1}, {"member": "e⁻ + MnO3 → MnO2⁺ + O + 2 e⁻", "note": "The methods disagree on the spin of MnO2⁺: the singlet is lower in B2GP-PLYP-D3(BJ), by up to 2.97 eV. The relaxed MnO2⁺ is taken as the triplet in every method. ωB97M-V is 0.37 eV from CCSD(T) for this value, so the main value is unsure. Its own record has more doubts.", "ωB97M-V": 13.77, "PBE0-D3(BJ)": 13.81, "r²SCAN-D4": 14.58, "CCSD(T)": 14.14}]}, {"quantity": "the threshold at 0 K of dissociative attachment, with the electron on what remains, in eV", "methods_and_checks": ["A threshold is the least energy that an electron has to bring for the parts at rest, with no barrier or resonance calculated, and a negative one means that the step gives out energy. Single points in PySCF, in a triple-zeta basis with diffuse functions (quadruple zeta for CCSD(T)), on ωB97X-D3(BJ) structures, with a shared spin–orbit shift and, unless the value is vertical, zero-point energy. A member may never have been made. Each ion has the lowest form that any start reached. Other isomers weren't searched for, and may lie lower. Thresholds of attachment aren't checked against measurements."], "members": [{"member": "e⁻ + MnO2 → MnO⁻ + O", "note": "ωB97M-V is 0.69 eV from CCSD(T) for this value, so the main value is unsure. CCSD(T) is unsure, since its triples move it by 1.13 eV for this value. Its own record has more doubts.", "ωB97M-V": 2.38, "PBE0-D3(BJ)": 2.68, "r²SCAN-D4": 3.59, "B2GP-PLYP-D3(BJ)": 2.74, "CCSD(T)": 3.07}, {"member": "e⁻ + MnO3 → MnO2⁻ + O", "note": "ωB97M-V is 0.93 eV from CCSD(T) for this value, so the main value is unsure. CCSD(T) is unsure, since its triples move it by 1.67 eV for this value. Its own record has more doubts.", "ωB97M-V": 0.94, "PBE0-D3(BJ)": 1.06, "r²SCAN-D4": 2.34, "B2GP-PLYP-D3(BJ)": 3.96, "CCSD(T)": 1.87}], "agreement": {"margin": 0.05, "all methods": {"on_each_member's_sign": {"agree": 2, "disagree": 0}, "on_each_pair's_order": {"agree": 0, "disagree": 1}}, "PBE0-D3(BJ) against ωB97M-V": {"on_each_member's_sign": {"agree": 2, "disagree": 0}, "on_each_pair's_order": {"agree": 1, "disagree": 0}, "mean_difference": 0.21, "mean_absolute_difference_as_percent_of_the_mean_size": 12.7, "mean_absolute_difference_in_changes_between_members_as_percent_of_their_mean_size": 12.5}, "r²SCAN-D4 against ωB97M-V": {"on_each_member's_sign": {"agree": 2, "disagree": 0}, "on_each_pair's_order": {"agree": 1, "disagree": 0}, "mean_difference": 1.3, "mean_absolute_difference_as_percent_of_the_mean_size": 78.6, "mean_absolute_difference_in_changes_between_members_as_percent_of_their_mean_size": 13.2}, "B2GP-PLYP-D3(BJ) against ωB97M-V": {"on_each_member's_sign": {"agree": 2, "disagree": 0}, "on_each_pair's_order": {"agree": 0, "disagree": 1}, "mean_difference": 1.69, "mean_absolute_difference_as_percent_of_the_mean_size": 101.8, "mean_absolute_difference_in_changes_between_members_as_percent_of_their_mean_size": 184.7}, "CCSD(T) against ωB97M-V": {"on_each_member's_sign": {"agree": 2, "disagree": 0}, "on_each_pair's_order": {"agree": 1, "disagree": 0}, "mean_difference": 0.81, "mean_absolute_difference_as_percent_of_the_mean_size": 48.8, "mean_absolute_difference_in_changes_between_members_as_percent_of_their_mean_size": 16.7}}}]}